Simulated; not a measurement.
{"formula": "NpCu5Al7", "space_group": "Imm2", "property": "Mössbauer parameters", "of": {"nucleus": "237Np"}, "method": {"name": "r²SCAN", "program": "dft", "known_error": "In our tests its isomer shifts missed 6 measured ones by 6 mm/s on average, of a range of 92."}, "notes": ["The parameters are for atoms at rest. They are calculated with harder PAW data than usual. Velocities are for the γ ray of 59.54 keV. The coupling is eQVzz, for the ground level's tabulated quadrupole moment Q of +3886 mb (Stone, IAEA, INDC(NDS)-0833, 2021).", "The isomer shift is against NpAl₂, from the density at the nucleus by a straight line that is fitted to the measured shifts of 6 sites. So few sites, of which only one is in a metal, make the known error itself unsure. The one of Np(VI) was missed by 16 mm/s when it was left out of the fit. We haven't compared this nucleus's calculated couplings with measured ones.", "Spin–orbit coupling is left out, which can move the gradients at and beside Np. In our tests it moved some heavy elements' by next to nothing, and Bi's in Bi₂Se₃ by over half.", "The gradients are those of the magnetic state, whose order, uneven filling of the orbitals or slight distortion can give a site a gradient or an asymmetry that the structure's symmetry forbids.", "The remaining notes are on the crystal's structure and ground state.", "A partly filled 5f shell has several states in r²SCAN, and a calculation can end in one that is up to 0.1 eV per atom above the lowest, with another gap and another ranking of the magnetic orders. In our tests, r²SCAN's volumes for metals with moments on uranium, plutonium or americium ran from 6% too small to 15% too large.", "The ground state's moments on neptunium are the spins alone, without the orbital moments that spin–orbit coupling brings. The real moments on neptunium, and their order, may be quite different, and in many such metals they vanish.", "DFT can miss strong correlation in the 5f bands of neptunium, so the real states at the Fermi level may be quite different.", "r²SCAN can give a metal moments that are too large, or that the real one lacks, and can choose the wrong order."], "values": {"sites": {"Np": {"isomer_shift_mm_per_s": 11, "quadrupole_coupling_mm_per_s": null}}}, "structure": {"cell": {"a": 5.035, "b": 8.725, "c": 8.702}, "sites": [["Np", "2a", 0, 0, 0], ["Cu", "2b", 0, 0.5, 0.2716], ["Cu", "8e", 0.2488, 0.2518, 0.7487], ["Al", "2a", 0, 0, 0.351], ["Al", "2a", 0, 0, 0.6539], ["Al", "2b", 0, 0.5, 0.725], ["Al", "4d", 0, 0.2906, 0.4935], ["Al", "4d", 0, 0.3477, 0.0072]], "relaxed_in": "r²SCAN", "starting_structure": "a calculated one from the Alexandria database"}, "ground_state": {"method": "r²SCAN", "program": "dft", "energy_above_hull_meV_per_atom": 0, "magnetic_order": "antiferromagnetic"}, "notes_on_the_results": {"notes": ["At Np the calculation gives a quadrupole coupling eQVzz of −2.21 mm/s, from Vzz = −1.13 along c (towards a neighbouring Al) and η = 0.69 (a coarser mesh of k-points changes it by 0.96 mm/s), with Vzz in 10²¹ V/m².", "No quadrupole coupling is given as a value, since the f shell may be partly filled, and this calculation can't be relied on for which of its orbitals are filled.", "No hyperfine field is given, since at Np it usually comes mostly from the 5f electrons' orbital moment, which needs spin–orbit coupling."]}, "run_times": {"this_property": ["r²SCAN single point with electric field gradients, 2 runs (26 atoms, spin-polarised, 800 eV cutoff): 2.8 min (128 k-points) and 9.9 min (250 k-points) on 16 vCPUs (Intel Xeon)."]}}